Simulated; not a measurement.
{"film": "amorphous CaMgSi₂O₆", "guest": "Cu", "method": "Plane-wave PAW DFT in our DFT code, at Γ, in fixed periodic cells with one added atom of the guest. Many starts were proposed by a learned potential, and r²SCAN found every structure here, with a cutoff of 330 eV, coarse grids and a held total spin. Energies are single points at those structures, with a free spin and the program's search for lower electronic states, in r²SCAN, r²SCAN+rVV10 and PBEsol at 570 eV, and in HSE06 and DD-PBE0 at 510 eV. (The cutoffs are smooth, and the program's warnings quote their upper ends, 10% higher.) Another method may prefer another site, spin or path than r²SCAN's. DD-PBE0 is PBE0 with 1/ε∞ of exact exchange, here 0.38. A full shell with a wide gap was tested for a magnetic state only in r²SCAN. There is no spin–orbit coupling, and no thermal or zero-point term. A cell's highest filled and lowest empty Kohn–Sham levels are given where they lie at the guest, shifted for its images, which can put them outside the gap.", "cells": "The film is modelled by 6 periodic cells, with no surface, which were chosen from 8 for a low energy, a wide gap and few dangling bonds. First the learned potential PET-MAD-S 1.6 quenched them from the melt at a median rate of about 70 K/ps, with springs to keep hot anions from pairing. r²SCAN, in an earlier build of our DFT code, then aged each by keeping whichever of over 100 local disturbances lowered it, and r²SCAN+rVV10 relaxed it to zero stress. This record uses 2 of them.", "check_against_measurements": "We found no measured energy of solution or charge level to check these against. Ten ions' bonds in silica, two silicate glasses and As₂Se₃ were a mean of 3.7% from those in X-ray absorption, and mostly too long, which missed our mark of 3%. The measured ions have compensating charges nearby, which these lack, and six are in a glass of another composition.", "known_errors": "Cells scatter by a median 0.14 eV, and in 10 trials another seed's first search moved the stablest energy by a mean of 0.15 eV (each about 6% of a typical one), and at worst by 0.65 eV. In cells four times as large, 9 energies at charge +1 moved by a mean of 0.02 eV (about 1%), 16 at +2 by 0.10 eV (2%), and 10 at higher charges by 0.25 eV (5%), and at worst by 0.53 eV. About a tenth of charged sites have a potential that is centred away from the guest, and can be further off. VASP's r²SCAN, at the same structures, differed from 21 energies of solution by a mean of 0.04 eV (1.5%). A search twice as hard found a site over 0.1 eV lower for 16 of 81 charges, and ended that much higher for 3. Real films have rarer and deeper sites, and other defects, than a few small cells do, and their density may differ.", "film_alone": {"atoms_in_a_cell": {"Ca": 11, "Mg": 11, "O": 66, "Si": 22}, "density_g_per_cm3": 2.88, "r²SCAN_permittivity_at_Γ_as_a_median_of_three_cells": {"static": 7.91, "optical": 2.63}, "gap_at_Γ_eV": {"r²SCAN": 4.8, "r²SCAN+rVV10": 4.7, "PBEsol": 4.13, "HSE06": 5.9, "DD-PBE0": 7.95}}, "definitions": "An energy of solution is that of moving one atom from its own crystal (fcc Cu, relaxed in each semilocal method on a dense mesh), or from the vacuum, to the lowest site found in a cell. Any electrons go to or from the middle of that method's gap. A real contact sets another Fermi level, and each eV higher adds the charge × 1 eV, so a negative energy needn't mean that the metal dissolves. A charge is the whole cell's, and needn't be the guest's oxidation state. Its images are corrected by Kumagai and Oba's scheme. Charges from −1 to +2 were tried. A learned potential relaxed over 100 starts in a cell, in its voids and its bonds, and at each charge r²SCAN relaxed the lowest few and some others. In cell 1 r²SCAN also started from low sites found there for Mg, Mo and Li. In cell 2 r²SCAN also started from low sites found there for Mo, Rh and Al. The guest replaces no atom, so a slow reaction with the film could end lower. A charge has values only if r²SCAN leaves no loose electron, hole or spin in the film in at least half of the cells, though the film's own bonds may take up or give a pair of electrons. A level under 0 or over the gap lies in a band. Two of the film's atoms count as bonded up to 0.33 Å over their covalent radii's sum, unless both are Si, Ge, B or P and they share two or more N, O or C neighbours. A bond is listed as broken or made only if their distance also changes by over 0.5 Å, and a metal's contacts with metals, Si or Ge aren't listed.", "stablest_charge_at_mid-gap": {"r²SCAN": "+1", "r²SCAN+rVV10": "+1", "PBEsol": "+1", "HSE06": "+1", "DD-PBE0": "+2"}, "its_mean_energy_of_solution_eV": {"from_its_crystal": {"r²SCAN": 0.85, "r²SCAN+rVV10": 0.77, "PBEsol": 0.9}, "from_the_free_atom": {"r²SCAN": -3.04, "r²SCAN+rVV10": -3.36, "PBEsol": -3.17, "HSE06": -2.68, "DD-PBE0": -3.14}}, "references'_moments_μB": {"the_free_atom": 1.0}, "mean_charge_levels_over_the_valence_edge_eV": {"r²SCAN": {"+2/+1": 1.79, "+1/−1": 3.67}, "r²SCAN+rVV10": {"+2/+1": 1.79, "+1/−1": 3.64}, "PBEsol": {"+2/+1": 1.27, "+1/−1": 3.35}, "HSE06": {"+2/+1": 2.71, "+1/−1": 4.62}, "DD-PBE0": {"+2/+1": 4.18, "+1/−1": 5.96}}, "methods_agree_on": {"the_stablest_charge": false, "the_sign_from_its_crystal": true, "the_sign_from_the_free_atom": true}, "by_charge": {"−1": {"mean_from_its_crystal_eV": {"r²SCAN": 3.39, "r²SCAN+rVV10": 3.36, "PBEsol": 3.48}, "mean_from_the_free_atom_eV": {"r²SCAN": -0.51, "r²SCAN+rVV10": -0.78, "PBEsol": -0.59, "HSE06": 0.66, "DD-PBE0": 1.03}, "r²SCAN_lowest_sites": {"cell 1": {"from_its_crystal_eV": 3.5, "charge_correction_in_that_eV": 0.12, "film's_bonds_changed": {"broken": {"Ca–O": 2, "Mg–O": 1, "Si–O": 1}, "made": {"Ca–O": 1}}, "neighbours_Å": "O 1.92, Si 2.15, Ca 3.01", "guest's_Bader_charge_e": -0.07, "cell's_moment_μB": 0, "highest_filled_level": {"over_the_film's_valence_edge_eV": 1.7, "share_on_the_guest": 0.58}, "atoms_within_3.6_Å_of_the_guest_xyz": "O -0.09 1.59 1.07; Si 0.87 -1.48 -1.28; O -0.82 -0.67 2.54; Si -0.20 0.83 2.62; Si 1.42 2.42 0.78; O -1.48 0.68 -2.45; O 2.58 1.31 0.61; Ca -1.17 -2.52 1.15; O 2.34 -0.92 -1.69; O 0.06 -1.60 -2.71; O 0.95 -3.05 -0.76; Ca -0.52 2.77 -2.04; Si -0.77 -0.41 -3.39; O -2.18 -2.67 -0.77; O 1.27 3.25 -0.60"}, "cell 2": {"from_its_crystal_eV": 3.29, "charge_correction_in_that_eV": 0.24, "film's_bonds_changed": {"broken": {"Ca–O": 7, "Mg–O": 3, "Si–O": 2}, "made": {"Ca–O": 7, "Mg–O": 3}}, "neighbours_Å": "O 1.90, Si 2.17, Ca 2.96", "guest's_Bader_charge_e": -0.04, "cell's_moment_μB": 0, "highest_filled_level": {"over_the_film's_valence_edge_eV": 2.01, "share_on_the_guest": 0.61}, "atoms_within_3.6_Å_of_the_guest_xyz": "O -0.90 0.98 -1.35; Si 0.56 -1.59 1.38; Si -1.37 2.24 -0.48; O 0.67 -1.12 -2.37; O 0.02 2.77 0.28; Ca 1.76 0.89 2.20; O 1.23 -2.68 0.39; O 1.68 1.33 -2.21; Mg -1.02 -0.14 -2.91; O -0.95 -2.12 2.04; O -2.49 1.90 0.57; Mg 0.55 -2.90 -1.43; Si 2.05 -0.29 -2.55; O 1.39 -1.32 2.76; Si -2.05 -1.03 2.60; O -3.16 -0.63 1.45; O 3.08 1.73 0.62"}}}, "0": {"mean_from_its_crystal_eV": {"r²SCAN": 2.59, "r²SCAN+rVV10": 2.53, "PBEsol": 2.62}, "mean_from_the_free_atom_eV": {"r²SCAN": -1.31, "r²SCAN+rVV10": -1.6, "PBEsol": -1.45, "HSE06": -0.55, "DD-PBE0": -0.51}, "r²SCAN_lowest_sites": {"cell 1": {"from_its_crystal_eV": 2.4, "film's_bonds_changed": {"broken": {"Ca–O": 19, "Mg–O": 12, "Si–O": 3}, "made": {"Ca–O": 15, "Mg–O": 12, "Si–O": 3}}, "neighbours_Å": "O 1.97, O 2.00, O 2.34, Mg 2.67, Ca 3.36", "guest's_Bader_charge_e": 0.07, "cell's_moment_μB": 1.0, "guest's_Hirshfeld_moment_μB": 0.38, "highest_filled_level": {"over_the_film's_valence_edge_eV": 3.75, "share_on_the_guest": 0.42}, "atoms_within_3.6_Å_of_the_guest_xyz": "O -0.66 1.49 -1.12; O 1.32 -0.83 1.26; O 2.02 0.55 -1.04; Mg -2.57 -0.68 0.18; Ca 0.60 0.44 -2.77; Mg 0.39 -0.14 2.91; O 1.35 2.72 0.51; Si 1.18 -2.42 1.64; Si 2.42 1.98 -0.43; O -2.74 0.96 1.28; Si -2.14 2.06 -1.22; O -0.07 -3.19 0.99; Ca -0.53 -3.11 -1.16; O 0.31 -1.79 -2.93; Ca 3.43 -0.58 0.40"}, "cell 2": {"from_its_crystal_eV": 2.78, "film's_bonds_changed": {"broken": {"Ca–O": 1, "Mg–O": 1, "Si–O": 2}, "made": {"Ca–O": 2, "Mg–O": 1}}, "neighbours_Å": "O 1.92, O 2.08, Si 2.29, O 2.40", "guest's_Bader_charge_e": 0.62, "cell's_moment_μB": 1.0, "guest's_Hirshfeld_moment_μB": 0.43, "highest_filled_level": {"over_the_film's_valence_edge_eV": 2.17, "share_on_the_guest": 0.36}, "lowest_empty_level": {"over_the_film's_valence_edge_eV": 3.39, "share_on_the_guest": 0.43}, "atoms_within_3.6_Å_of_the_guest_xyz": "O -1.41 0.81 1.03; O 1.41 -0.61 -1.40; Si 1.19 -0.76 1.80; O -0.82 -2.23 -0.31; Si -0.70 2.22 1.48; O -0.87 2.50 -1.03; Mg 1.39 -2.42 -0.65; Si 1.83 0.73 -2.22; O 2.21 1.84 -1.02; O 1.71 -2.22 1.27; O 0.65 2.90 1.02; O 2.46 0.23 2.04; O 0.50 1.20 -3.00; Mg -1.29 -2.67 1.59; O 0.32 -1.12 3.18; Mg 0.80 3.37 -0.95"}}}, "+1": {"mean_from_its_crystal_eV": {"r²SCAN": 0.85, "r²SCAN+rVV10": 0.77, "PBEsol": 0.9}, "mean_from_the_free_atom_eV": {"r²SCAN": -3.04, "r²SCAN+rVV10": -3.36, "PBEsol": -3.17, "HSE06": -2.68, "DD-PBE0": -2.94}, "r²SCAN_lowest_sites": {"cell 1": {"from_its_crystal_eV": 0.61, "charge_correction_in_that_eV": 0.14, "film's_bonds_changed": {"broken": {"Ca–O": 19, "Mg–O": 12, "Si–O": 3}, "made": {"Ca–O": 15, "Mg–O": 13, "Si–O": 3}}, "neighbours_Å": "O 1.83, O 1.85, O 2.30, Mg 3.21", "guest's_Bader_charge_e": 0.63, "cell's_moment_μB": 0, "highest_filled_level": {"over_the_film's_valence_edge_eV": 1.42, "share_on_the_guest": 0.71}, "atoms_within_3.6_Å_of_the_guest_xyz": "O -0.92 1.00 -1.23; O 1.09 -0.99 1.13; O 1.93 0.33 -1.21; O 1.14 2.41 0.37; Mg 0.23 -0.36 2.86; Si 2.28 1.76 -0.56; Ca 0.47 0.18 -2.94; O -2.83 0.73 1.10; Si 0.95 -2.60 1.46; Si -2.34 1.75 -1.31; Mg -3.07 -0.91 0.06; O -0.33 -3.26 0.77; Ca 3.29 -0.82 0.29; O -0.90 1.97 2.71; Si -2.20 1.00 2.55"}, "cell 2": {"from_its_crystal_eV": 1.1, "charge_correction_in_that_eV": 0.12, "film's_bonds_changed": {"broken": {"Ca–O": 4, "Mg–O": 1, "Si–O": 1}, "made": {"Ca–O": 3, "Mg–O": 2}}, "neighbours_Å": "O 1.81, O 1.84, O 2.40, Ca 3.08", "guest's_Bader_charge_e": 0.61, "cell's_moment_μB": 0, "highest_filled_level": {"over_the_film's_valence_edge_eV": 0.84, "share_on_the_guest": 0.73}, "atoms_within_3.6_Å_of_the_guest_xyz": "O -1.05 1.17 -0.90; O 0.97 -1.43 0.64; O 0.64 -0.59 -2.23; Mg 0.55 -2.32 -1.25; Si 0.42 -1.75 2.14; Si -1.51 2.47 -0.09; Mg -1.07 0.39 -2.69; O -0.18 2.89 0.81; O -1.22 -1.65 2.23; Ca 1.44 1.29 2.39; Si 2.01 0.28 -2.35; O 1.63 1.86 -1.94; O 3.22 -0.20 -1.46; O 1.00 -0.82 3.30; O -2.92 -2.02 0.01"}}}, "+2": {"mean_from_its_crystal_eV": {"r²SCAN": 1.47, "r²SCAN+rVV10": 1.34, "PBEsol": 1.7}, "mean_from_the_free_atom_eV": {"r²SCAN": -2.43, "r²SCAN+rVV10": -2.8, "PBEsol": -2.38, "HSE06": -2.44, "DD-PBE0": -3.14}, "r²SCAN_lowest_sites": {"cell 1": {"from_its_crystal_eV": 1.06, "charge_correction_in_that_eV": 0.66, "film's_bonds_changed": {"broken": {"Ca–O": 20, "Mg–O": 12, "Si–O": 3}, "made": {"Ca–O": 16, "Mg–O": 13, "Si–O": 3}}, "neighbours_Å": "O 1.89, O 1.95, O 1.97, O 1.97", "guest's_Bader_charge_e": 1.2, "cell's_moment_μB": 1.0, "guest's_Hirshfeld_moment_μB": 0.66, "highest_filled_level": {"over_the_film's_valence_edge_eV": -0.09, "share_on_the_guest": 0.38}, "lowest_empty_level": {"over_the_film's_valence_edge_eV": 2.03, "share_on_the_guest": 0.65}, "atoms_within_3.6_Å_of_the_guest_xyz": "O -0.79 0.98 -1.41; O 1.05 -1.12 1.20; O 1.66 0.03 -1.07; O -1.75 0.06 0.91; O 1.25 2.26 0.34; Si 2.29 1.45 -0.60; Ca 0.52 -0.01 -3.05; Si -2.27 1.61 -1.36; Si -1.87 0.66 2.43; Mg 0.43 -0.69 3.06; Mg -3.03 -1.18 0.03; Si 0.98 -2.76 1.43; O -0.76 1.80 2.73; O -0.30 -3.41 0.73; Ca 3.33 -1.16 0.42; Mg 1.27 2.42 2.33"}, "cell 2": {"from_its_crystal_eV": 1.88, "charge_correction_in_that_eV": 0.3, "film's_bonds_changed": {"broken": {"Ca–O": 14, "Mg–O": 8, "Si–O": 4}, "made": {"Ca–O": 14, "Mg–O": 13, "Si–O": 3}}, "neighbours_Å": "O 1.95, O 2.00, O 2.09, O 2.15, O 2.55", "guest's_Bader_charge_e": 1.22, "cell's_moment_μB": 1.0, "guest's_Hirshfeld_moment_μB": 0.67, "highest_filled_level": {"over_the_film's_valence_edge_eV": 0.03, "share_on_the_guest": 0.59}, "lowest_empty_level": {"over_the_film's_valence_edge_eV": 1.97, "share_on_the_guest": 0.66}, "atoms_within_3.6_Å_of_the_guest_xyz": "O 1.73 -0.76 -0.48; O -0.81 -1.49 1.06; O 0.57 1.59 -1.23; O -1.94 0.66 0.65; O -1.62 -0.53 -1.90; O 1.60 1.75 1.15; Si -2.32 -0.87 1.08; Si 1.74 2.29 -0.33; Mg -1.11 2.60 -1.33; Si 2.27 -0.98 -1.99; Mg -1.70 2.13 1.87; O -0.83 3.30 0.46; Ca 3.29 0.29 1.16; O 2.11 -1.74 2.19; O 1.49 -0.19 -3.18; Ca -0.03 -3.50 0.44; Si -2.51 -1.91 -1.59; O -3.21 -1.57 -0.13; O -0.25 1.74 3.12"}}}}, "run_times": ["the guest's starting places, by geometry alone, 2 runs: 9 s each on 4 vCPUs (AMD EPYC).", "relaxations with a learned potential, and not DFT, 16 runs (111 atoms): 4 to 30 s each on one shared H100.", "relaxations at each charge, in r²SCAN at the searches' cutoff, in our DFT code, 2 runs (111 atoms): 1,316 to 2,744 s each on 16 vCPUs (Intel Xeon, Intel Xeon Platinum 8375C).", "relaxations at each charge, in r²SCAN at the searches' cutoff, in our DFT code, 9 runs (111 atoms): 94 to 936 s each on 4 vCPUs (AMD EPYC, AMD EPYC 9755).", "relaxations of the film with the guest taken out, in r²SCAN at the searches' cutoff, in our DFT code, 5 runs (110 atoms): 113 to 469 s each on 4 vCPUs (AMD EPYC 9755).", "single points in r²SCAN, with the search for lower states, in our DFT code, 5 runs (110 atoms): 60 to 193 s each on 8 vCPUs (AMD EPYC 9755).", "single points in r²SCAN, then r²SCAN+rVV10, then PBEsol, with the search for lower states, in our DFT code, 10 runs (110 to 111 atoms): 50 to 376 s each on 8 vCPUs (AMD EPYC, AMD EPYC 9755, Intel Xeon).", "single points in HSE06, then DD-PBE0, with the search for lower states, in our DFT code, 2 runs (110 atoms): 20 to 23 s each on one H200.", "single points in HSE06, then DD-PBE0, with the search for lower states, in our DFT code (111 atoms): 335 s on 16 vCPUs (Intel Xeon).", "single points in HSE06, then DD-PBE0, with the search for lower states, in our DFT code, 7 runs (111 atoms): 16 to 39 s each on one H100.", "the free atom in r²SCAN, in our DFT code (1 atoms): 21 s on 8 vCPUs (AMD EPYC).", "the free atom in r²SCAN+rVV10, in our DFT code (1 atoms): 31 s on 8 vCPUs (AMD EPYC).", "the free atom in PBEsol, in our DFT code (1 atoms): 10 s on 8 vCPUs (AMD EPYC).", "the free atom in HSE06, in our DFT code (1 atoms): 35 s on 8 vCPUs (AMD EPYC).", "the free atom in DD-PBE0, in our DFT code (1 atoms): 60 s on 8 vCPUs (AMD EPYC).", "the guest's own crystal, relaxed in r²SCAN, in our DFT code (1 atoms): 8 s on 8 vCPUs (AMD EPYC).", "the guest's own crystal, relaxed in r²SCAN+rVV10, in our DFT code (1 atoms): 10 s on 8 vCPUs (AMD EPYC).", "the guest's own crystal, relaxed in PBEsol, in our DFT code (1 atoms): 7 s on 8 vCPUs (AMD EPYC)."]}